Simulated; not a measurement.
{"material": "amorphous Sc₀.₇Zr₀.₃O₁.₆₅ on GaN", "family": "amorphous insulators on GaN and silicon carbide", "design": {"channel": "GaN", "host": "Sc", "guest": "Zr", "share": 0.3, "nitrogen": 0}, "what": "one cell of amorphous Sc₀.₇Zr₀.₃O₁.₆₅", "formula": "Sc28Zr12O66", "method": "Quenched from the melt with the learned potential PET-MAD, which also gave the vibrations, and relaxed with its cell in r²SCAN (our DFT code). The gap with vibrations is from one snapshot, so its difference from the gap at rest is noisy. A gap is at Γ. It passes over one filled level for every 20 anions, and up to as many empty ones that are spread over fewer than ten atoms. The optical permittivity is from r²SCAN in VASP.", "check_against_measurements": {"summary": "Barriers for holes were compared with 18 photoemission values from three groups, mostly of simple oxides on GaN. A change of insulator within one group's values was 0.63 eV off, against 1.03 eV for predicting no change, but among the metal oxides alone it was hardly better than predicting no change. Barriers for electrons failed the same check (1.6 eV off, no better than no change), and oxynitrides, the interface's own dipole and the other properties are unchecked.", "properties": {"barrier for holes": {"bar": "missed, with an error in a change of 0.63 eV, where 0.5 was allowed and predicting no change gives 1.03", "least_change_taken_as_resolved": "0.65 eV"}}, "failed": {"barrier for electrons": "an error in a change of 1.63 eV, against a bar of 0.50 and 1.60 for predicting no change"}}, "known_limit": "Against 12 measured cases on GaN and SiC, ten of this method's conduction edges were within about 0.8 eV, as often high as low. MgO's was about 3 eV too low, and that of an oxide of Al and Ti 1.5 eV too high. So a change in the barrier for electrons between insulators was no better than predicting none.", "caveats": ["By our own rule, a cell is partly crystallised if its cations' strongest Bragg peak is over half a perfect crystal's. Glassy ones have 0.15 to 0.4 of it, and some lie between.", "The hybrid's gaps of these glasses can miss those of real films by about 2 eV either way. Silica's is 9.9 eV against a measured 8.9 (Afanas'ev and Stesmans, 2000), and MgO's barriers on GaN are 2.3 eV for holes and 0.1 for electrons, against a measured 1.2 and 2.8 (Supardan and colleagues, 2019)."], "quench_ps": 14.7, "partly_crystallised": false, "density_g_cm3": 4.225, "optical_permittivity_zz": 4.257, "gap_ev": {"r2scan": 4.091, "hse06": 5.23, "dielectric_dependent_pbe0": 5.846, "dielectric_dependent_pbe0_with_vibrations": 5.503}, "cations": {"Sc": {"anions_around": 5.929, "median_bond_angstrom": 2.117}, "Zr": {"anions_around": 6.333, "median_bond_angstrom": 2.109}}, "largest_force_left_ev_angstrom": 0.062, "structure_from_learned_potential": {"lattice_angstrom": [[11.038, 0.0, 0.0], [0.0, 11.038, 0.0], [0.0, 0.0, 11.038]], "sites_fractional": [["O", 0.2982, 0.4783, 0.1467], ["O", 0.1302, 0.7234, 0.221], ["O", 0.7506, 0.9078, 0.4089], ["O", 0.3874, 0.9523, 0.7955], ["O", 0.0236, 0.3478, 0.738], ["O", 0.31, 0.7757, 0.073], ["Zr", 0.8109, 0.9263, 0.2282], ["Zr", 0.9205, 0.5969, 0.9509], ["Sc", 0.2106, 0.7123, 0.4986], ["O", 0.955, 0.4373, 0.0322], ["Sc", 0.7221, 0.2826, 0.2139], ["O", 0.1477, 0.8103, 0.8273], ["O", 0.5581, 0.754, 0.4235], ["Zr", 0.016, 0.3227, 0.3379], ["Zr", 0.3973, 0.0874, 0.9272], ["O", 0.0666, 0.4845, 0.2604], ["Sc", 0.6622, 0.6214, 0.2067], ["Zr", 0.1946, 0.9698, 0.7308], ["O", 0.5908, 0.5006, 0.822], ["O", 0.2439, 0.4311, 0.8515], ["Sc", 0.7745, 0.4475, 0.4363], ["Sc", 0.4859, 0.8102, 0.0776], ["Sc", 0.4769, 0.618, 0.5228], ["O", 0.9225, 0.3585, 0.5151], ["O", 0.3581, 0.2439, 0.546], ["O", 0.489, 0.658, 0.182], ["Sc", 0.7205, 0.5799, 0.7387], ["O", 0.1852, 0.5575, 0.6361], ["O", 0.57, 0.798, 0.9194], ["O", 0.515, 0.0332, 0.3735], ["Sc", 0.6583, 0.1073, 0.0226], ["O", 0.0171, 0.9633, 0.6854], ["O", 0.7477, 0.6011, 0.0442], ["O", 0.868, 0.8057, 0.5929], ["Zr", 0.2156, 0.1405, 0.476], ["O", 0.3241, 0.1793, 0.0789], ["Sc", 0.6634, 0.4398, 0.9793], ["O", 0.1147, 0.9589, 0.122], ["O", 0.8446, 0.1853, 0.7753], ["Sc", 0.1491, 0.1272, 0.0765], ["O", 0.8216, 0.0793, 0.5672], ["O", 0.795, 0.6351, 0.3469], ["O", 0.6221, 0.438, 0.1711], ["Zr", 0.7287, 0.7373, 0.495], ["Sc", 0.9921, 0.5123, 0.6191], ["Sc", 0.4343, 0.8873, 0.4619], ["Sc", 0.4263, 0.1129, 0.231], ["O", 0.3765, 0.6358, 0.814], ["O", 0.8102, 0.5626, 0.5801], ["O", 0.3176, 0.01, 0.576], ["Zr", 0.91, 0.307, 0.8993], ["O", 0.2608, 0.0602, 0.3166], ["Sc", 0.1282, 0.4273, 0.0964], ["Sc", 0.4458, 0.3721, 0.1471], ["O", 0.6077, 0.6956, 0.6456], ["O", 0.7741, 0.1006, 0.2766], ["O", 0.4264, 0.2888, 0.3174], ["O", 0.5842, 0.1014, 0.8531], ["O", 0.0279, 0.1283, 0.4478], ["O", 0.3766, 0.224, 0.7973], ["O", 0.5968, 0.4969, 0.4448], ["O", 0.8525, 0.3869, 0.2842], ["Sc", 0.4742, 0.78, 0.7631], ["Sc", 0.9629, 0.2054, 0.6212], ["O", 0.1272, 0.8782, 0.486], ["O", 0.6782, 0.2763, 0.3972], ["O", 0.962, 0.8664, 0.3126], ["O", 0.3199, 0.571, 0.4211], ["Zr", 0.722, 0.0514, 0.7292], ["O", 0.7847, 0.9883, 0.0543], ["Sc", 0.7493, 0.8149, 0.9717], ["Zr", 0.514, 0.3289, 0.4733], ["O", 0.7986, 0.9251, 0.8196], ["Zr", 0.1979, 0.6098, 0.8195], ["O", 0.0422, 0.6225, 0.4713], ["O", 0.3677, 0.7619, 0.5939], ["O", 0.4861, 0.999, 0.0717], ["O", 0.8178, 0.4567, 0.848], ["Sc", 0.1563, 0.8989, 0.2963], ["O", 0.004, 0.6196, 0.7729], ["O", 0.5872, 0.9756, 0.6114], ["Sc", 0.9893, 0.6457, 0.3076], ["O", 0.4907, 0.3688, 0.9748], ["Sc", 0.3112, 0.6488, 0.2216], ["O", 0.8031, 0.7019, 0.835], ["O", 0.5694, 0.1997, 0.1523], ["O", 0.1472, 0.1526, 0.6625], ["O", 0.7606, 0.2688, 0.0175], ["O", 0.1157, 0.6042, 0.9881], ["Sc", 0.1839, 0.2618, 0.8089], ["Sc", 0.9536, 0.9418, 0.5006], ["Sc", 0.9414, 0.8126, 0.7603], ["Sc", 0.4506, 0.1126, 0.6581], ["O", 0.5934, 0.2028, 0.5888], ["Sc", 0.2703, 0.4367, 0.5325], ["O", 0.6852, 0.8068, 0.1612], ["O", 0.0913, 0.2546, 0.1916], ["O", 0.2088, 0.0702, 0.8889], ["O", 0.9374, 0.7725, 0.0167], ["O", 0.436, 0.4518, 0.6129], ["Zr", 0.6782, 0.0849, 0.4451], ["Sc", 0.1284, 0.7945, 0.04], ["O", 0.3117, 0.8044, 0.3524], ["Sc", 0.4281, 0.4297, 0.8153], ["O", 0.1613, 0.3234, 0.451], ["O", 0.0781, 0.2521, 0.9572]]}, "structure_after_r2scan": {"lattice_angstrom": [[11.204, 0.006, -0.034], [0.006, 10.858, 0.104], [-0.034, 0.104, 11.016]], "sites_fractional": [["O", 0.2999, 0.4821, 0.1497], ["O", 0.1337, 0.7238, 0.2232], ["O", 0.7499, 0.9054, 0.4049], ["O", 0.3886, 0.9532, 0.7949], ["O", 0.0217, 0.347, 0.7394], ["O", 0.3109, 0.7818, 0.0763], ["Zr", 0.8116, 0.9262, 0.2256], ["Zr", 0.9206, 0.5958, 0.9508], ["Sc", 0.2132, 0.7116, 0.5005], ["O", 0.9624, 0.4308, 0.0264], ["Sc", 0.7237, 0.2815, 0.2119], ["O", 0.1502, 0.8101, 0.8284], ["O", 0.5583, 0.755, 0.4234], ["Zr", 0.0149, 0.3172, 0.3389], ["Zr", 0.3957, 0.0919, 0.9258], ["O", 0.0614, 0.4878, 0.2638], ["Sc", 0.6637, 0.6208, 0.2077], ["Zr", 0.1971, 0.9695, 0.7328], ["O", 0.5864, 0.5091, 0.8261], ["O", 0.2422, 0.4283, 0.8607], ["Sc", 0.7766, 0.4437, 0.4368], ["Sc", 0.4859, 0.8107, 0.0757], ["Sc", 0.4783, 0.6165, 0.5241], ["O", 0.9265, 0.3577, 0.5147], ["O", 0.36, 0.2423, 0.541], ["O", 0.4906, 0.6579, 0.1839], ["Sc", 0.7201, 0.578, 0.7391], ["O", 0.1865, 0.5528, 0.6384], ["O", 0.5712, 0.7975, 0.9189], ["O", 0.5163, 0.0329, 0.3717], ["Sc", 0.6514, 0.1087, 0.0209], ["O", 0.0184, 0.9667, 0.6827], ["O", 0.7528, 0.601, 0.0461], ["O", 0.8658, 0.806, 0.5926], ["Zr", 0.2156, 0.1391, 0.4759], ["O", 0.3249, 0.1843, 0.0776], ["Sc", 0.6629, 0.4409, 0.9783], ["O", 0.1111, 0.9596, 0.1242], ["O", 0.8378, 0.1896, 0.7677], ["Sc", 0.1516, 0.1286, 0.0792], ["O", 0.8201, 0.0778, 0.5637], ["O", 0.7961, 0.633, 0.3472], ["O", 0.6214, 0.4387, 0.1681], ["Zr", 0.727, 0.735, 0.4953], ["Sc", 0.9929, 0.5132, 0.6199], ["Sc", 0.4359, 0.8885, 0.4639], ["Sc", 0.426, 0.114, 0.23], ["O", 0.3724, 0.6358, 0.8173], ["O", 0.8104, 0.5592, 0.5815], ["O", 0.3179, 0.0083, 0.5767], ["Zr", 0.906, 0.3013, 0.8996], ["O", 0.2603, 0.0635, 0.3149], ["Sc", 0.1297, 0.438, 0.1058], ["Sc", 0.4465, 0.3744, 0.1446], ["O", 0.6074, 0.6948, 0.6453], ["O", 0.7781, 0.1018, 0.2758], ["O", 0.4293, 0.291, 0.3148], ["O", 0.5806, 0.1033, 0.8485], ["O", 0.0279, 0.1288, 0.4459], ["O", 0.3724, 0.2274, 0.7926], ["O", 0.6006, 0.4983, 0.4466], ["O", 0.8531, 0.3826, 0.2842], ["Sc", 0.4757, 0.7793, 0.7625], ["Sc", 0.9633, 0.2007, 0.6234], ["O", 0.1282, 0.8805, 0.4858], ["O", 0.6768, 0.2758, 0.3951], ["O", 0.9621, 0.8638, 0.3133], ["O", 0.3216, 0.5704, 0.423], ["Zr", 0.7165, 0.055, 0.7255], ["O", 0.78, 0.9906, 0.0521], ["Sc", 0.7486, 0.814, 0.9701], ["Zr", 0.5153, 0.3285, 0.4712], ["O", 0.7979, 0.9291, 0.8181], ["Zr", 0.196, 0.6082, 0.8213], ["O", 0.0435, 0.628, 0.4744], ["O", 0.3699, 0.7589, 0.5952], ["O", 0.4859, 0.0015, 0.0706], ["O", 0.8136, 0.4563, 0.8511], ["Sc", 0.1574, 0.8997, 0.2969], ["O", 0.0045, 0.6208, 0.7732], ["O", 0.5837, 0.9702, 0.6114], ["Sc", 0.9889, 0.652, 0.3101], ["O", 0.4936, 0.3611, 0.9726], ["Sc", 0.3153, 0.6524, 0.2261], ["O", 0.8031, 0.702, 0.8332], ["O", 0.5705, 0.1991, 0.1553], ["O", 0.1494, 0.1545, 0.662], ["O", 0.7577, 0.2685, 0.0172], ["O", 0.1152, 0.6064, 0.9916], ["Sc", 0.1781, 0.2615, 0.812], ["Sc", 0.9543, 0.9407, 0.4987], ["Sc", 0.9383, 0.8168, 0.7604], ["Sc", 0.4493, 0.1121, 0.6594], ["O", 0.594, 0.2001, 0.5888], ["Sc", 0.2728, 0.432, 0.5342], ["O", 0.6864, 0.8062, 0.1594], ["O", 0.0945, 0.2601, 0.1895], ["O", 0.2138, 0.0671, 0.8913], ["O", 0.9386, 0.7744, 0.0129], ["O", 0.4377, 0.4495, 0.6145], ["Zr", 0.6786, 0.0829, 0.4417], ["Sc", 0.1295, 0.7958, 0.0402], ["O", 0.3121, 0.8064, 0.3555], ["Sc", 0.4262, 0.4323, 0.8169], ["O", 0.1632, 0.3242, 0.4474], ["O", 0.0646, 0.2278, 0.9495]]}, "run_times": ["r²SCAN and HSE06 on the channel's crystal in our DFT code (4 atoms): 11 s on 16 vCPUs (Intel Xeon).", "melt, quench and vibrations of the glass with PET-MAD, 6 runs (106 atoms): 1,448 to 1,593 s each on 4 vCPUs (AMD EPYC, Intel Xeon).", "r²SCAN relaxation of the glass in our DFT code, 6 runs (106 atoms): 140 to 406 s each on 16 vCPUs (AMD EPYC, Intel Xeon).", "levels of the glass in our DFT code, once with HSE06 and twice with dielectric-dependent PBE0, 6 runs (106 atoms): 230 to 471 s each on 16 vCPUs (AMD EPYC, Intel Xeon).", "melt and quench of the insulator on the channel with PET-MAD, 10 runs (283 atoms): 619 to 1,428 s each on 16 vCPUs (AMD EPYC, Intel Xeon).", "r²SCAN relaxation of the stack in our DFT code, 10 runs (373 atoms): 286 to 823 s each on 16 vCPUs (AMD EPYC, Intel Xeon)."]}